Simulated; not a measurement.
{"formula": "Cs2Cu3IrF12", "space_group": "R-3m", "property": "Bader charges", "method": {"name": "r²SCAN+U (U = 3 eV on Cu), with Bader's analysis of the density", "program": "our DFT code", "known_error": "In our tests on over 100 crystals, our DFT code's and VASP's mean charges of an element differed by 0.01 e in the median, and by about 0.3 e at most, in perchlorates, where our DFT code's match a calculation with all the electrons."}, "notes": ["Sites are numbered by element in the order of the structure's list, and are given only where an element's atoms differ by 0.05 e or more.", "A Bader charge is not an oxidation state: in a salt it's usually smaller, and in an alloy it also counts how the atoms share the space.", "Our own script averages the atoms' charges, and gives any maximum of the density on a bond between two like atoms of a non-metal or metalloid to those atoms.", "The values leave out spin–orbit coupling.", "The remaining notes are on the crystal's structure and ground state.", "The magnetic orders were compared without spin–orbit coupling, which is strong on Ir, and can change which is lowest.", "r²SCAN+U can choose the wrong magnetic order, or give one to a crystal that really has none.", "Where Cu is beyond divalent, the gap and the moments can be false: r²SCAN with a U gave both to LaCuO₃, whose films are paramagnetic metals (Wang et al., arXiv:2504.07369, 2025)."], "caution": "The crystal's structure or ground state is in some doubt; see the notes after the results.", "values": {"mean_charges_e": {"Cs": 0.95, "Cu": 1.45, "Ir": 2.15, "F": -0.7}, "charges_of_unlike_sites_e": {"F1": -0.74, "F2": -0.66}, "mean_basin_volumes_Å3": {"Cs": 37.8, "Cu": 9.1, "Ir": 12.3, "F": 14.5}}, "structure": {"cell": {"a": 7.106, "c": 19.969}, "sites": [["Cs", "6c", 0, 0, 0.3909], ["Cu", "9d", 0.5, 0, 0.5], ["Ir", "3a", 0, 0, 0], ["F", "18h", 0.1301, 0.8699, 0.1845], ["F", "18h", 0.133, 0.867, 0.9473]], "relaxed_in": "r²SCAN+U (U = 3 eV on Cu)", "starting_structure": "a guess, made by putting other elements into another crystal's structure, and relaxing or resizing it with learned potentials"}, "ground_state": {"method": "r²SCAN+U", "program": "our DFT code", "energy_above_hull_meV_per_atom": 2, "magnetic_order": "ferrimagnetic", "kind_of_order_is_decided_in_this_method": false}, "notes_on_the_results": {"notes": ["The remaining notes are on the crystal's structure and ground state.", "The magnetic order is undecided, since the lowest states are too close to rank with confidence.", "In its magnetic order, a distortion strains the crystal by up to 0.3% and shifts atoms by up to 0.05 Å, which is averaged out in the structure that is given.", "The crystal has moments on Ir, which has no U, and in our tests on such compounds the gap in r²SCAN+U was typically a third of HSE06's."]}, "run_times": {"this_property": ["Our DFT code, r²SCAN+U single point with Bader charges (18 atoms, 200 k-points, spin-polarised): 79 s on 16 vCPUs (Intel Xeon)."]}}